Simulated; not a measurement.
{"formula": "Zr2BCl2", "space_group": "R-3m", "property": "relaxed structure and formation energy", "method": {"name": "r²SCAN+rVV10", "program": "dft", "known_error": "On layered crystals in our tests, it missed measured formation enthalpies by 0.08 eV per atom and volumes by 1.9% on average. Its competing phases and elements may have used any of our builds. Put on one zero, their energies agreed within 0.13 meV per atom in nine of ten, but about one magnetic run in fifty ended in another state."}, "notes": ["The hull is built from a list of measured and predicted phases of these elements, in the same method. Most of those were relaxed by a learned potential and then loosely by DFT, which in a few left the potential's cell as it was.", "In our tests the cohesive energies of 22 transition metals missed by 0.4 eV per atom on average, and a compound carries its elements' errors in proportion.", "The states at the Fermi level are averaged over about 0.1 eV.", "Our list of phases has no other structure of this formula, so none was compared."], "structure": {"cell": {"a": 3.501, "c": 27.117}, "sites": [["Zr", "6c", 0, 0, 0.3807], ["B", "3a", 0, 0, 0], ["Cl", "6c", 0, 0, 0.2221]], "relaxed_in": "r²SCAN+rVV10", "before_relaxation": {"source": "a calculated one from the Alexandria database", "space_group": "R-3m", "cell": {"a": 3.522, "c": 29.745}, "sites": [["Zr", "6c", 0, 0, 0.3767], ["B", "3a", 0, 0, 0], ["Cl", "6c", 0, 0, 0.2313]]}}, "values": {"formation_energy_eV_per_atom": -1.663, "energy_above_hull_meV_per_atom": 0, "cohesive_energy_eV_per_atom": 5.84, "band_gap_eV": 0.0, "states_at_fermi_level_per_eV_per_atom": 0.23, "unenhanced_sommerfeld_coefficient_mJ_per_K2_per_mol_of_atoms": 0.53, "density_g_per_cm3": 4.57, "volume_Å3_per_atom": 19.19, "magnetic_order": "none", "dimensions_of_bonding": 2, "is_polar": false, "nearest_neighbours_Å": {"Zr–B": 2.4, "Zr–Cl": 2.66}, "neighbours": {"Zr": "3 B at 2.40 Å and 3 Cl at 2.66 Å [ZrB₃Cl₃ octahedron, angles 82 to 94°]", "B": "6 Zr at 2.40 Å", "Cl": "3 Zr at 2.66 Å"}, "shortest_distances_of_other_pairs_Å": {"Zr–Zr": 3.27}, "lowest_mixture_of_other_formulas": [{"formula": "Zr4BCl6", "space_group": "Pbam", "share_of_atoms": 0.44, "formation_energy_eV_per_atom": -1.876, "structure_is_by_analogy": true}, {"formula": "ZrCl", "space_group": "R-3m", "share_of_atoms": 0.32, "formation_energy_eV_per_atom": -1.587, "structure_is_from": "the Materials Project"}, {"formula": "ZrB2", "space_group": "P6/mmm", "share_of_atoms": 0.24, "formation_energy_eV_per_atom": -1.085, "structure_is_from": "the Materials Project"}], "energy_above_that_mixture_meV_per_atom": -69}, "notes_on_the_results": {"notes": ["DFT reaches this structure both by itself and after a learned potential has taken the relaxation's first steps. No distortion of lower symmetry was looked for, except any that an order of spins or orbitals brings, so the crystal may be unstable against one.", "Through its 3 Cl, Zr shares corners with 6 Zr (Zr–Cl–Zr 82°). That count leaves out B.", "The strongest bonds, judged by their lengths, form layers, and the shortest contact between those is Cl–Cl at 3.62 Å.", "The formation energy is relative to ω-Zr (lower in r²SCAN+rVV10 than its usual form), α-rhombohedral B and Cl₂ molecules.", "No lower state came from starting with parallel or opposed spins."]}, "run_times": {"relaxation_and_ground_state": ["The learned potential PET-MAD, first guess at the structure, which DFT may not use (5 atoms): 20 s on 4 vCPUs (Intel Xeon).", "r²SCAN+rVV10 single point, 9 runs: from 7 s (5 atoms, 432 k-points, light settings) to 17 s (5 atoms, 432 k-points, spin-polarised, light settings) on 4 vCPUs (Intel Xeon), summing to 1.7 min.", "r²SCAN+rVV10 single point, 2 runs (10 atoms, 216 k-points, spin-polarised, light settings): 8 to 10 s each on 16 vCPUs (Intel Xeon).", "r²SCAN+rVV10 relaxation, 3 runs (5 atoms): from 9 s (169 k-points, 3 steps) to 17 s (432 k-points, 7 steps) on 4 vCPUs (Intel Xeon), summing to 38 s.", "r²SCAN+rVV10 relaxation (5 atoms, 1,024 k-points, 6 steps): 17 s on 16 vCPUs (Intel Xeon).", "r²SCAN+rVV10 single point with band energies (5 atoms, 578 k-points, bands at 267 k-points): 9 s on 16 vCPUs (Intel Xeon).", "Together these used 22 vCPU-minutes."]}}